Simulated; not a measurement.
{"defect": "interstitial H", "place": "5.0 Å from the electrode's outer plane at interface 1, in the amorphous Al₂O₃", "stack": "amorphous Al₂O₃ between Mo(110) electrodes with 6.2 more O per nm²", "series": ["Interstitial H, in a stack of amorphous Al₂O₃ between Mo(110) electrodes with 6.2 more O per nm², by its depth"], "model": "The clean cell has 259 atoms and an area of 112 Å², with sides of 10.3 and 10.9 Å. It repeats the electrode and the oxide with no vacuum, so it's a shorted capacitor with two interfaces, whose outer planes of metal are 19.3 Å apart. The electrode is 5 atomic planes of bcc Mo(110). It has r²SCAN's lattice. The oxide has 7 O atoms beyond its formula for each interface. So thin a glass lies partly in layers along the electrodes. The learned potential PET-MAD melted the oxide and cooled it over 19 ps to its bulk's density, with springs that kept the electrode whole and the layers from mixing. r²SCAN took one of 3 such stacks, in which less space charge was frozen than in the lowest, tried 14 local disturbances on it (none of the last round lowered it by over 0.06 eV), and relaxed its atoms and period. It is one model, and a real interface has many structures. A barrier comes from a straight line through the oxide's inner potentials, extended towards the metal, though in a glass they can bend. ", "method": "Plane-wave PAW DFT, with waves that fade out about a cutoff of 510 eV and end at 561, a shifted 2×2×1 k-mesh and 0.2 eV of Gaussian smearing, extrapolated to none. The meta-GGA r²SCAN and the screened hybrid HSE06 each relaxed all the atoms, and the meta-GGA LAK is a single point on r²SCAN's structures. Each functional's last run had a search for lower electronic states, and a free spin unless a note says otherwise. A hybrid gives the oxide the widest gap of these, and is the least suited to the metal. The learned potential PET-MAD relaxed 28 starts at this site. r²SCAN relaxed 3 of the resulting forms, and then the lowest with its ions moved as for a higher and a lower charge. HSE06 began from r²SCAN's lowest, from any near rival of another charge, and with those moves if a level lay near the Fermi level. Before r²SCAN's lowest form was chosen, another learned potential relaxed 64 distortions of the best so far, and r²SCAN relaxed 3 of the new forms that it gave. The lattice is the clean stack's. Every formation energy includes r²SCAN's step to a 4×4×1 mesh, which is −0.02 eV. The oxide's band edges are its bulk's in the same functional, lined up by the potential at its inner atoms. A glass's lie in the tails of its bands. The cell is neutral, so any charge on the defect comes from the electrodes, whose Fermi level sets it. Every value is for this cell's 8.9 × 10¹³ defects per cm², with no correction to a lone defect. Inside the oxide that density favours smaller charges, lowers a positive defect's levels and raises a negative one's. No value has vibrations or temperature.", "known_errors": "Against 10 measured barriers for electrons, in stacks with stoichiometric interfaces, HSE06 was 1.34 eV off on average (42% of their size), mostly too low. That failed our check, as it did no better between like cases than predicting no change. Against 8 measured barriers for electrons, in stacks with oxidised interfaces, HSE06 was 0.80 eV off on average (25% of their size), mostly too low. That failed our check, as it did no better between like cases than predicting no change. A defect's shift of the barrier had the measured sign in 9 of 9 cases in HSE06, as a median over sites, though 7 of those medians were under 0.1 eV. No formation energy or size of a shift was checked. Where this model's barriers differ from a real gate's, a defect inside the oxide can take another charge there, and its energy differs by about its charge times that. In r²SCAN, doubling the cell's area (at one k-point) lowered the formation energies of charged defects inside the oxide by 0.07 to 0.21 eV in HfO₂ (four cases, averaging 3.5% of their mean size) and by 0.4 to 0.5 eV in SiO₂ (three, 23%). It moved two in amorphous Al₂O₃ by −0.1 and +0.7 eV, the second of which had rebuilt the small cell's glass, and two at an interface by up to 0.06 eV. A harder search, from other random starts, agreed within 0.02 eV in 22 of 23 sampled cases, and lowered one O vacancy in a glass by 1.4 eV (23%). Both used only PET-MAD. Further starts from another learned potential lowered 5 of 50 cases by over 0.1 eV, by a median of 0.4 eV (19%) and up to 4.8, and the method says whether this case had those. No search annealed, so a lower form can still be missed, above all in a glass.", "notes": ["Only places within 3 to 4 Å of one void were tried, and in a glass a search from 1 Å away has ended half an eV apart."], "conventions": "A formation energy exchanges atoms with H₂ molecules. Edges and peaks count from the Fermi level, and the near atoms' places from the defect, with z rising through the oxide from interface 1 to 2. The barrier runs from the Fermi level to the oxide's conduction edge, and HSE06's is for its own relaxed stack. The bands' shift fades towards a far electrode because the two are shorted. A peak is one in the density of Kohn–Sham states on the oxide's atoms near the defect, between −5 and +2.8 eV, and isn't a charge transition level. An orbital of both spins that lay wholly on those atoms would count as two states. The defect's charge state counts from the clean site, and is inferred from the count of electrons, the spin and the electrode's gain of Bader electrons, where those agree. Other charge states are given if they were found within 0.7 eV in r²SCAN, or 0.35 in HSE06. The electrode's gain is a tenth to four fifths of the charge, since the oxide's polarisation offsets part of it, and its outer layer can take part.", "formation_energy_eV": {"HSE06": 0.36, "LAK": 0.77, "r²SCAN": 0.59}, "inferred_charge_state": {"HSE06": "not clear", "LAK": "not clear", "r²SCAN": "not clear"}, "other_charge_states_found_eV_higher": {"LAK": {"−1": 0.24}, "r²SCAN": {"−1": 0.39}}, "electron_barrier_of_the_clean_interface_eV": {"HSE06": 1.69, "LAK": 1.5, "r²SCAN": 1.46}, "agreement_of_the_functionals": {"formation_energy": "the same sign in all, with a spread of 0.41 eV, or 72% of its mean size"}, "relaxed_structure": {"HSE06": {"bonds_angstrom": {"H260": {"O172": 0.97}}, "new_bonds_between_host_atoms_angstrom": {"Mo78–Al217": 2.67, "Mo80–Al217": 3.06, "Al120–O193": 2.0, "Al174–O189": 2.13}, "broken_bonds_angstrom": {"Al142–O144": 2.75, "O147–Al217": 3.2, "O172–Al217": 3.45}, "largest_move_of_a_host_atom_angstrom": {"within 5 Å": 1.28, "beyond": 0.46}, "near_atoms_angstrom": {"H260": [0.0, 0.0, 0.0], "O172": [-0.31, -0.66, 0.63], "O130": [-0.42, 0.86, -1.77], "Al174": [-2.1, -1.11, 0.23], "Al116": [0.87, -1.54, 1.73], "Al217": [0.8, -0.4, -2.62], "O152": [-2.81, 0.46, -0.18], "O223": [2.38, -1.49, 0.69], "O147": [-2.02, -1.45, -1.52], "O97": [1.05, -2.07, -1.87], "O205": [2.41, -0.03, -1.78], "Al201": [-2.24, 0.41, -1.98], "Al142": [2.55, -1.64, -1.03], "Al161": [-0.25, 2.68, -1.87], "O86": [-0.26, -1.17, 3.24], "O191": [-2.05, -2.39, 1.41], "O108": [1.26, 3.23, -1.07]}}, "r²SCAN": {"bonds_angstrom": {"H260": {"O172": 0.97}}, "new_bonds_between_host_atoms_angstrom": {"Mo78–Al217": 2.68, "Mo80–Al217": 3.05, "Al120–O193": 1.98, "Al174–O189": 2.16}, "broken_bonds_angstrom": {"Al142–O144": 2.74, "O147–Al217": 3.18, "O172–Al217": 3.42}, "largest_move_of_a_host_atom_angstrom": {"within 5 Å": 1.26, "beyond": 0.46}}}, "other_minima_without_the_electronic_search": {"HSE06": [{"eV_higher": 0.6, "bonded_to": "one O"}, {"eV_higher": 0.65, "bonded_to": "one Al"}], "r²SCAN": [{"eV_higher": 0.39, "bonded_to": "one Al"}, {"eV_higher": 0.54, "bonded_to": "one Al"}, {"eV_higher": 0.65, "bonded_to": "one O"}, {"eV_higher": 0.87, "bonded_to": "one O"}]}, "electrons": {"HSE06": {"oxide_edges_nearest_the_defect_in_the_clean_stack_eV": {"valence": -3.77, "conduction": 1.67}, "those_edges_as_the_layer_of_defects_shifts_them_eV": {"valence": -3.73, "conduction": 1.71}, "peaks_that_it_adds_in_that_gap": "none found", "bader_electrons_gained_by_the_electrode": 0.32, "bader_charges": {"H260": 0.62, "O172": -1.5}, "their_changes_from_the_clean_stack": {"O172": 0.21}, "spin_on_the_near_atoms_muB": 0.0, "shift_of_the_oxide's_bands_eV_by_distance_from_that_interface": {"4 Å": 0.05, "8 Å": 0.0, "10 Å": -0.05, "13 Å": -0.03, "16 Å": -0.01}}, "LAK": {"oxide_edges_nearest_the_defect_in_the_clean_stack_eV": {"valence": -2.99, "conduction": 1.49}, "those_edges_as_the_layer_of_defects_shifts_them_eV": {"valence": -2.95, "conduction": 1.53}, "peaks_that_it_adds_in_that_gap": "none found", "bader_electrons_gained_by_the_electrode": 0.24, "bader_charges": {"H260": 0.61, "O172": -1.5}, "their_changes_from_the_clean_stack": {"O172": 0.22}, "spin_on_the_near_atoms_muB": 0.0, "shift_of_the_oxide's_bands_eV_by_distance_from_that_interface": {"4 Å": 0.05, "8 Å": 0.02, "10 Å": -0.03, "13 Å": -0.02, "16 Å": -0.01}}, "r²SCAN": {"oxide_edges_nearest_the_defect_in_the_clean_stack_eV": {"valence": -2.93, "conduction": 1.45}, "those_edges_as_the_layer_of_defects_shifts_them_eV": {"valence": -2.9, "conduction": 1.47}, "peaks_that_it_adds_in_that_gap": "none found", "bader_electrons_gained_by_the_electrode": 0.3, "bader_charges": {"H260": 0.61, "O172": -1.5}, "their_changes_from_the_clean_stack": {"O172": 0.22}, "spin_on_the_near_atoms_muB": 0.0, "shift_of_the_oxide's_bands_eV_by_distance_from_that_interface": {"4 Å": 0.05, "8 Å": 0.01, "10 Å": -0.03, "13 Å": -0.02, "16 Å": -0.01}}}, "run_times": ["search of the defect's forms with the learned potential PET-MAD (260 atoms): 735 s on 16 vCPUs (AMD EPYC).", "relaxation with r²SCAN, 10 runs (259 to 260 atoms): 69 to 736 s each on 16 vCPUs (AMD EPYC).", "single point with r²SCAN, 6 runs (259 to 260 atoms): 315 to 1,305 s each on 16 vCPUs (AMD EPYC, Intel Xeon).", "relaxations with a learned potential, and not DFT (260 atoms): 10 s on one shared H100.", "single point with HSE06, 2 runs (259 to 260 atoms): 155 to 157 s each on one H200.", "relaxation with HSE06, 2 runs (259 to 260 atoms): 38 to 58 s each on one H100.", "single point with HSE06 (259 atoms): 148 s on one H100.", "relaxation with HSE06, 3 runs (259 to 260 atoms): 26 to 43 s each on one H200.", "single point with LAK, 4 runs (259 to 260 atoms): 894 to 1,845 s each on 16 vCPUs (AMD EPYC)."]}